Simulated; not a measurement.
{"formula": "AgCuAl2Te4", "space_group": "I-42m", "property": "spin–orbit splittings at the band edges", "method": {"name": "r²SCAN with spin–orbit coupling", "program": "dft", "known_error": "In our tests on 11 semiconductors with no atom heavier than tellurium, r²SCAN's split-off energies were typically 5% under the measured ones (in Carrier and Wei, arXiv:cond-mat/0403409), while its gaps are usually too narrow, and its spin splittings have had only one test against measurement (Sakano et al., arXiv:1205.3005)."}, "notes": ["The bands, and so the gap, were made self-consistent with spin–orbit coupling, with no atom moved.", "The remaining notes are on the crystal's structure and ground state.", "r²SCAN+rVV10 puts Cu's and Ag's filled d levels too high, so such a compound's gap is typically 0.6 to 1.1 eV too narrow, and can close.", "With spin–orbit coupling a gap in r²SCAN+rVV10 is usually too narrow, so it needn't be nearer the real one than the gap without."], "caution": "Some of these results are doubtful; see the notes after them.", "values": {"r²SCAN_gap_without_the_coupling_eV": 1.05, "r²SCAN_gap_with_the_coupling_eV": 0.89, "valence_top_at": "Γ", "conduction_bottom_at": "Γ", "valence_spin_splitting_meV": 0, "valence_spin_splitting_coefficient_α_eV_Å": 0.09, "conduction_spin_splitting_meV": 0, "conduction_spin_splitting_coefficient_α_eV_Å": 0.19}, "structure": {"cell": {"a": 6.072, "c": 12.382}, "sites": [["Ag", "2a", 0, 0, 0], ["Cu", "2b", 0, 0, 0.5], ["Al", "4d", 0, 0.5, 0.25], ["Te", "8i", 0.2368, 0.2368, 0.3747]], "relaxed_in": "r²SCAN+rVV10", "starting_structure": "a calculated one from the Alexandria database"}, "ground_state": {"method": "r²SCAN+rVV10", "program": "dft", "energy_above_hull_meV_per_atom": 22, "magnetic_order": "none"}, "notes_on_the_results": {"notes": ["Without the coupling, the valence edge at Γ has three levels within 375 meV. With it, the second pair of levels there lies 160 meV lower than the first, and the third 696 meV lower. The closest fit to one threefold level has a split-off energy of 510 meV. That doesn't count as a value, since levels so far apart may be unrelated, and fit by chance.", "Without the coupling, the conduction edge isn't a threefold level that lies clear of the other bands, so it gets no split-off energy.", "Spins at the valence edge: the band's two branches lie within 1 meV of each other. Near Γ they part by 2αk, with a linear coefficient α of 0.09 eV Å across [0 0 1] and next to nothing along it. The two branches carry next to no spin.", "Spins at the conduction edge: the band's two branches lie within 1 meV of each other. Near Γ they part by 2αk, with a linear coefficient α of 0.19 eV Å across [0 0 1] and next to nothing along it. The spins turn the opposite way to k as k goes round the point, in Dresselhaus's pattern. Their component along any one axis makes up at most 50% of their squared length, with each direction of k weighted by its splitting squared. Rashba's pattern makes up 0% of the spins' squared length, with the same weights."]}, "run_times": {"this_property": ["r²SCAN single point, 2 runs (8 atoms): 7 s (36 k-points) and 14 s (200 k-points) on 4 vCPUs (AMD EPYC).", "r²SCAN single point with band energies, 2 runs (8 atoms, 36 k-points): 10 s (bands at 14 k-points) and 15 s (bands at 49 k-points) on 4 vCPUs (AMD EPYC).", "r²SCAN+SOC single point with band energies (8 atoms, 36 k-points, with a search for the band edges over many further k-points): 26 s on 16 vCPUs (AMD EPYC).", "Together these used 10 vCPU-minutes."]}}